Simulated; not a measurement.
{"formula": "Ba", "space_group": "Im-3m", "property": "relaxed structure and ground state", "method": {"name": "r²SCAN", "program": "VASP 6.6.1", "in_general": "The crystal is relaxed with density functional theory in VASP, a plane-wave PAW code, using r²SCAN, a meta-GGA functional, with spin. DFT starts from a learned potential's guess (PET-MAD or PET-OMat) where that lies near the starting structure, and from the starting structure too where the guess goes far. A few collinear magnetic orders are tried wherever a moment survives, and the relaxation keeps the starting symmetry unless such an order lowers it. All this is at 0 K, for perfectly ordered crystals, without zero-point energy, spin–orbit coupling, a Hubbard U or long-range dispersion forces. VASP gives the energies, forces and stresses, and our own optimiser moves the atoms and the cell, with the stress corrected for the finite cutoff."}, "values": {"volume_Å3_per_atom": 65.2, "density_g_per_cm3": 3.5, "formation_energy_eV_per_atom": 0.0, "cohesive_energy_eV_per_atom": 2.03, "band_gap_eV": 0.0, "magnetic_order": "none"}, "structure": {"cell": {"a": 5.071}, "sites": [["Ba", "2a", 0, 0, 0]], "relaxed_in": "r²SCAN", "starting_structure": "a measured one from the Crystallography Open Database", "before_relaxation": {"space_group": "Im-3m", "cell": {"a": 5.025}, "sites": [["Ba", "2a", 0, 0, 0]]}}, "measured": ["Measured at 300 K: a = 5.025 Å (Wyckoff, Crystal Structures, volume 1, 1963; COD 9008529). The relaxed volume is 2.8% larger."], "notes_on_the_results": {"notes": ["Relaxed Ba: space group Im-3m, 1 atom in the primitive cell, 65.20 Å³ per atom, 3.50 g/cm³", "Neighbours: Ba has 14 Ba (8 at 4.39 and 6 at 5.07 Å).", "Formation energy: 0.000 eV per atom, from bcc Ba (space group Im-3m).", "Magnetism: no moments survive from a start with parallel spins.", "Band gap (r²SCAN): none, so it is a metal. The density of states at the Fermi level, averaged over about 0.1 eV, is 1.17 per eV per atom."]}, "run_times": {"this_calculation": ["VASP, r²SCAN single point (1 atom, 5×5×5 k-mesh, spin-polarised, light settings): 22 s on 4 vCPUs (AMD EPYC).", "The learned potential PET-OMat, finite-difference Hessian to precondition DFT's relaxation, 2 runs (1 atom): 9 s each on 4 vCPUs (AMD EPYC).", "VASP, r²SCAN relaxation, 2 runs (1 atom, 3 steps): 38 s (9×9×9 k-mesh) and 70 s (12×12×12 k-mesh) on 4 vCPUs (AMD EPYC).", "VASP, r²SCAN single point with band energies (1 atom, 9×9×9 k-mesh, bands at 72 k-points): 32 s on 4 vCPUs (AMD EPYC).", "Together these used 12 vCPU-minutes."]}}